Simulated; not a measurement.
{"formula": "AlOF", "space_group": "P4_12_12", "property": "electric field gradients and quadrupole couplings", "method": {"name": "r²SCAN", "program": "dft", "known_error": "In our tests on 74 crystals, 83 quadrupole couplings of various elements lay typically 10% from the measured ones, and within 25% four times in five, though small ones can be far off."}, "notes": ["The gradients are for atoms at rest. Vzz is the tensor's principal value of largest size. A coupling is the size of eQVzz/h, for the isotope's tabulated quadrupole moment Q (Stone, IAEA, INDC(NDS)-0833, 2021).", "The remaining notes are on the crystal's structure and ground state.", "The gap in r²SCAN is typically 20 to 30% too narrow, by our tests."], "caution": "Some of these results are doubtful; see the notes after them.", "structure": {"cell": {"a": 4.78, "c": 5.314}, "sites": [["Al", "4a", 0.0677, 0.0677, 0], ["O", "4a", 0.3295, 0.3295, 0], ["F", "4a", 0.6787, 0.6787, 0]], "relaxed_in": "r²SCAN", "starting_structure": "a calculated one from the Open Quantum Materials Database"}, "values": {"sites": {"Al": {"Vzz_1e21_V_per_m2": 3.05, "asymmetry": 0.97, "isotope": "27Al", "quadrupole_coupling_size_MHz": 10.8, "highest_NQR_line_MHz": 2.88}, "O": {"Vzz_1e21_V_per_m2": -5.55, "asymmetry": 0.18, "isotope": "17O", "quadrupole_coupling_size_MHz": 3.43, "highest_NQR_line_MHz": 1.02}, "F": {"Vzz_1e21_V_per_m2": -5.89, "asymmetry": 0.8}}}, "ground_state": {"method": "r²SCAN", "program": "dft", "energy_above_hull_meV_per_atom": 61, "magnetic_order": "none"}, "notes_on_the_results": {"notes": ["By Löwdin's projections, Al's p orbital along the axis of Vzz holds 0.33 electrons, and the two across it 0.39 each on average. These counts move charge from anions to cations, so they compare only between sites with like neighbours, and to about 0.03 electron. In our tests an imbalance of under 0.2 electron followed the gradient poorly.", "Where the asymmetry is near 1, Vzz's sign and axis say little.", "The remaining notes are on the crystal's structure and ground state.", "Another structure of this formula, one from the Materials Project in space group Pnma, lies 27 meV per atom below the crystal."]}, "run_times": {"this_property": ["r²SCAN single point with electric field gradients (12 atoms, 320 k-points): 12 s on 4 vCPUs (Intel Xeon).", "r²SCAN single point (12 atoms, 320 k-points): 15 s on 4 vCPUs (Intel Xeon).", "Together these used 1.8 vCPU-minutes."]}}